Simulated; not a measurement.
{"material": "amorphous SiO₂/largely crystalline HfO₂ with an oxide layer of W, at 10.9×10¹⁴ cations/cm²", "family": "thinner and thicker dipole layers between amorphous silica and largely crystalline hafnia", "design": {"dopant": "W", "codopant": null, "share": 50, "cations": 12}, "added_cations_1e14_per_cm2": {"W": 10.88}, "method": "Learned potentials made this structure. NEP89 quenched the two films, and PET-MAD relaxed them, and then, with every mass set to 25 u, melted the middle of the stack at 5000 K, held it at 3200 K for 4.5 ps, cooled it to 1400 K in 9 ps and then to 100 K, and relaxed it. r²SCAN at 500 eV (PAW, Γ point, dipole correction) then relaxed it for up to 12 steps, towards 0.12 eV/Å. Atoms tagged 0 stayed where the potentials put them, and those tagged 2 moved as one body. The undoped stacks' and crystalline oxides' values were calculated beforehand in the DFT code, with the same PAW files. A threshold shift is the vacuum step of a blank, which is the same stack with a layer of HfO₂, less this stack's. Each film's order is measured by the strongest Bragg peak of its outermost 12 cations, which is 1 in a perfect crystal. With only that many atoms, even a glass has a sizeable peak by chance. They are mostly atoms that are held during the melt, so either film can be less ordered nearer the layer. A cell counts only if a chain of bonds to oxygen joins the silica to the hafnia. By our own rule, a bond is within 1.25 times the sum of two covalent radii, or 3.1 Å for Ag, Cd, Hg, Tl, Pb, Bi and Po. This test wasn't applied to the blank's cells, or to those of the check against measurements. The blank's layer has as many cations as this one. What HSE06 adds to the blank is taken from a blank with eight.", "check_against_measurements": "At this dose the method failed its check. With La, Al and Y, mean shifts from the blank were 0.37 V off, where predicting no shift gives 0.29, though the three came out in the measured order. From the stack with no layer, which wasn't the check's zero, they were 0.20 V off. The measured values were interpolated or scaled from other doses, and the other elements and quantities are unchecked at this one. No measured shift was compared for W.", "limits": "There is no silicon channel, gate metal or fixed charge, and the layer was put at the interface by hand. The potentials have no explicit long-range electrostatics. PET-MAD's energies favour large dipoles more than r²SCAN's do, so it probably exaggerates differences between layers. The slab's free faces can set its gap. The melt's height is fixed by an assumed volume for each oxide, which the added thickness mostly repeats.", "zero_of_the_shifts": "The blank only adds HfO₂ to HfO₂, which should shift nothing, yet its vacuum step lies 0.41 ± 0.05 V from that of the stack with no layer, for an unknown cause. So the zero of these shifts is unsure by about that much, and those from the blank were mostly more negative than the measured ones. This layer's mean shift is negative from the blank and positive from the stack with no layer, so the calculation doesn't show which way it moves a threshold.", "threshold_shift_of_all_cells_V": {"mean": -0.392, "standard_error": 0.086, "cells": 108, "mean_from_the_stack_with_no_layer": 0.01}, "r2SCAN": {"vacuum_step_hafnia_less_silica_eV": -2.332, "slab_gap_eV": 2.369, "highest_filled_state_shares": {"Si": 0.0, "O": 0.97, "Hf": 0.0, "W": 0.03}, "lowest_empty_state_shares": {"Si": 0.0, "O": 0.38, "Hf": 0.04, "W": 0.58}, "threshold_shift_V": 0.217, "largest_force_left_eV_per_angstrom": 0.069, "dopants": {"W": {"effective_coordination_number": 4.53, "oxygen_bond_angstrom": 1.827, "share_of_its_oxygens_on_Si": 0.12, "share_of_its_oxygens_on_Hf": 0.5}}, "strongest_Bragg_peak_of_the_outermost": {"Hf": 1.0, "Si": 0.71}, "fewest_bonds_to_cut_to_part_the_films": 6, "Si_O_Si_bridges": 45, "oxygens_on_one_Si": 6, "O_O_bonds": 0}, "structure_from_the_learned_potentials": {"cell_angstrom": [10.5, 10.5, 33.0], "elements": "Si O Si O Si O Si Si O O O Si O Si O O O Si O O O O Si O Si O O O O Si O O O O O O Si Si Si Si Si O O O O O Si O O O O O O O O O Si O O O Si Si O O O Si O Si O O Si Si O O Hf Hf O O Hf O Hf O O O O Hf Hf O Hf O Hf O O Hf O O O O O Hf O Hf O O O O Hf O O O O Hf O O Hf O O Hf Hf O O Hf O Hf Hf O Hf O O O Hf O O O Hf O O O O O O Hf Hf O O W W O O O O O W O O O W O W W O O O O O W O O O O O O W O O O O O W W W O O O O O O O O O W O", "tags": "010100001111110111111101100110010010111010000111100000100001010011010010121221122121122112221112211121211111221211112211122212121221221222121222111111111111111111111111111111111111111111111111", "positions_angstrom": [[3.743, 9.258, 7.373], [4.967, 3.695, 11.151], [0.996, 9.025, 6.532], [3.446, 1.628, 11.031], [5.669, 6.847, 7.539], [3.729, 0.395, 7.586], [1.188, 6.043, 6.212], [9.689, 3.949, 5.981], [7.659, 6.901, 13.565], [1.636, 8.043, 12.526], [9.432, 2.143, 13.172], [8.734, 1.028, 9.352], [1.16, 7.262, 10.123], [1.481, 4.117, 10.82], [6.398, 7.084, 8.964], [5.6, 5.089, 17.435], [2.768, 2.422, 13.569], [5.802, 3.626, 12.536], [0.159, 4.498, 9.995], [8.923, 9.998, 9.776], [5.853, 5.156, 13.1], [1.183, 2.744, 11.607], [3.985, 4.706, 6.334], [7.787, 0.187, 12.046], [2.282, 1.719, 12.204], [5.349, 4.508, 5.408], [6.988, 3.467, 7.241], [8.959, 1.994, 10.606], [1.697, 0.312, 12.745], [10.188, 5.199, 8.646], [9.614, 4.097, 7.608], [9.987, 9.382, 12.11], [8.946, 6.193, 8.931], [3.477, 3.138, 6.572], [1.803, 5.374, 11.813], [4.702, 2.614, 8.654], [3.959, 2.372, 14.628], [8.532, 5.936, 12.562], [4.011, 2.896, 10.125], [4.295, 1.884, 7.269], [8.311, 1.765, 12.088], [2.595, 9.152, 6.224], [4.532, 5.652, 7.584], [8.241, 4.316, 5.275], [0.747, 9.041, 8.142], [2.726, 3.851, 9.814], [1.014, 6.785, 11.702], [7.907, 8.082, 10.89], [9.98, 6.543, 12.157], [8.18, 1.117, 6.237], [0.695, 7.567, 5.865], [9.844, 1.242, 8.246], [0.072, 10.287, 6.043], [0.232, 5.026, 5.394], [1.583, 9.762, 10.496], [2.716, 5.594, 5.808], [6.854, 4.629, 6.09], [5.634, 1.477, 6.457], [7.288, 1.22, 8.648], [7.13, 2.839, 12.167], [9.772, 1.103, 6.595], [8.607, 9.494, 11.272], [5.046, 8.304, 7.036], [3.22, 8.6, 8.766], [7.713, 5.653, 11.15], [7.732, 6.757, 9.918], [6.85, 6.189, 6.6], [1.695, 8.616, 9.375], [0.929, 5.877, 7.823], [10.278, 2.436, 5.797], [1.096, 9.505, 12.029], [7.044, 1.832, 7.152], [4.97, 6.45, 22.348], [3.032, 3.045, 25.712], [5.182, 8.54, 22.216], [1.783, 6.537, 27.298], [5.887, 4.792, 27.722], [7.769, 0.447, 19.826], [2.532, 9.745, 23.534], [0.637, 4.788, 27.725], [1.784, 3.04, 27.298], [4.369, 1.535, 24.057], [8.282, 3.039, 25.712], [6.842, 1.31, 23.807], [7.397, 5.58, 21.173], [9.695, 8.288, 26.194], [7.034, 3.04, 27.299], [4.143, 9.437, 17.385], [2.803, 2.896, 23.567], [0.639, 8.288, 27.719], [4.446, 8.292, 26.194], [5.561, 10.041, 25.909], [1.192, 3.125, 22.375], [9.338, 4.568, 18.235], [6.908, 4.984, 23.668], [0.639, 1.29, 27.721], [8.281, 6.543, 25.712], [9.394, 1.194, 24.035], [3.119, 8.074, 21.896], [3.916, 2.752, 19.736], [3.08, 4.793, 27.67], [8.322, 6.667, 23.606], [0.309, 6.536, 25.909], [9.97, 8.498, 20.139], [4.245, 8.379, 24.076], [1.552, 7.994, 23.81], [7.96, 9.949, 23.656], [3.822, 2.444, 21.869], [0.312, 3.04, 25.908], [3.03, 10.039, 25.711], [1.716, 1.124, 23.759], [9.696, 4.788, 26.195], [0.042, 6.147, 17.617], [9.435, 4.774, 23.986], [0.121, 1.249, 22.349], [8.98, 4.05, 16.214], [8.331, 1.293, 27.67], [1.782, 10.038, 27.296], [0.933, 7.826, 21.696], [9.771, 0.508, 17.879], [1.047, 9.856, 22.086], [9.696, 1.29, 26.194], [5.888, 1.29, 27.724], [7.032, 6.541, 27.297], [7.975, 3.098, 23.652], [3.081, 8.29, 27.669], [3.07, 6.583, 23.512], [3.08, 1.292, 27.664], [9.285, 8.393, 24.143], [8.328, 4.791, 27.667], [4.446, 4.791, 26.195], [1.636, 5.805, 22.344], [8.331, 8.29, 27.67], [8.28, 10.042, 25.713], [10.397, 4.672, 21.969], [5.56, 3.04, 25.91], [3.031, 6.54, 25.712], [5.889, 8.293, 27.721], [6.856, 8.146, 23.468], [0.307, 10.039, 25.908], [7.867, 5.961, 18.363], [4.448, 1.29, 26.193], [7.034, 10.04, 27.299], [5.56, 6.542, 25.907], [7.779, 8.698, 18.413], [6.764, 1.678, 18.789], [8.37, 9.265, 20.278], [8.786, 4.625, 13.483], [10.074, 4.72, 20.059], [9.165, 2.923, 22.108], [4.952, 4.399, 20.534], [7.83, 3.076, 18.786], [5.888, 6.653, 14.252], [1.788, 0.801, 17.135], [9.737, 6.694, 22.163], [5.16, 2.286, 18.178], [5.391, 1.311, 22.458], [0.03, 1.297, 20.279], [3.981, 4.923, 16.881], [9.688, 3.392, 14.631], [1.238, 8.766, 17.688], [5.41, 7.343, 18.882], [0.322, 3.086, 18.067], [5.252, 2.794, 13.807], [7.566, 1.238, 14.907], [3.046, 10.218, 16.307], [5.065, 7.914, 13.501], [1.669, 7.061, 19.872], [2.912, 6.489, 17.18], [5.558, 1.517, 20.43], [0.75, 4.039, 14.589], [3.68, 3.418, 15.852], [8.696, 0.565, 16.03], [6.283, 3.077, 22.337], [2.416, 9.065, 15.217], [10.082, 1.71, 15.55], [3.8, 4.682, 23.966], [4.072, 10.358, 22.229], [5.973, 4.97, 21.902], [6.78, 7.279, 17.852], [1.462, 7.122, 18.11], [8.99, 9.475, 15.488], [2.392, 1.59, 19.443], [7.104, 8.221, 20.908], [6.485, 7.333, 16.032], [6.389, 10.248, 22.15], [3.226, 4.18, 18.388], [4.086, 0.911, 15.308], [8.963, 10.12, 21.907], [4.495, 5.848, 15.241], [0.671, 1.442, 18.578], [7.172, 0.696, 17.368]]}, "structure_after_r2SCAN": {"cell_angstrom": [10.5, 10.5, 33.0], "elements": "Si O Si O Si O Si Si O O O Si O Si O O O Si O O O O Si O Si O O O O Si O O O O O O Si Si Si Si Si O O O O O Si O O O O O O O O O Si O O O Si Si O O O Si O Si O O Si Si O O Hf Hf O O Hf O Hf O O O O Hf Hf O Hf O Hf O O Hf O O O O O Hf O Hf O O O O Hf O O O O Hf O O Hf O O Hf Hf O O Hf O Hf Hf O Hf O O O Hf O O O Hf O O O O O O Hf Hf O O W W O O O O O W O O O W O W W O O O O O W O O O O O O W O O O O O W W W O O O O O O O O O W O", "tags": "010100001111110111111101100110010010111010000111100000100001010011010010121221122121122112221112211121211111221211112211122212121221221222121222111111111111111111111111111111111111111111111111", "positions_angstrom": [[3.743, 9.258, 7.373], [4.958, 3.6, 11.151], [0.996, 9.025, 6.532], [3.398, 1.571, 10.962], [5.669, 6.847, 7.539], [3.729, 0.395, 7.586], [1.188, 6.043, 6.212], [9.689, 3.949, 5.981], [7.712, 6.792, 13.562], [1.627, 8.059, 12.537], [9.464, 2.03, 13.105], [8.73, 0.974, 9.324], [1.182, 7.269, 10.126], [1.496, 4.13, 10.827], [6.398, 7.084, 8.964], [5.686, 4.941, 17.404], [2.888, 2.345, 13.515], [5.841, 3.561, 12.492], [0.172, 4.511, 10.004], [8.884, 9.932, 9.72], [5.882, 5.109, 12.993], [1.203, 2.774, 11.651], [3.985, 4.706, 6.334], [7.754, 0.136, 11.986], [2.285, 1.691, 12.173], [5.349, 4.508, 5.408], [6.988, 3.467, 7.241], [9.005, 1.918, 10.582], [1.661, 0.309, 12.744], [10.188, 5.199, 8.646], [9.614, 4.097, 7.608], [9.97, 9.37, 12.06], [8.946, 6.193, 8.931], [3.477, 3.138, 6.572], [1.842, 5.385, 11.814], [4.702, 2.614, 8.654], [4.072, 2.241, 14.567], [8.596, 5.855, 12.531], [3.986, 2.856, 10.104], [4.295, 1.884, 7.269], [8.319, 1.689, 12.035], [2.595, 9.152, 6.224], [4.532, 5.652, 7.584], [8.241, 4.316, 5.275], [0.747, 9.041, 8.142], [2.73, 3.847, 9.816], [1.045, 6.79, 11.698], [7.892, 8.029, 10.904], [10.013, 6.522, 12.141], [8.18, 1.117, 6.237], [0.695, 7.567, 5.865], [9.844, 1.242, 8.246], [0.072, 10.287, 6.043], [0.232, 5.026, 5.394], [1.576, 9.771, 10.488], [2.716, 5.594, 5.808], [6.854, 4.629, 6.09], [5.634, 1.477, 6.457], [7.288, 1.22, 8.648], [7.178, 2.802, 12.111], [9.772, 1.103, 6.595], [8.587, 9.446, 11.226], [5.046, 8.304, 7.036], [3.22, 8.6, 8.766], [7.753, 5.596, 11.131], [7.728, 6.723, 9.912], [6.85, 6.189, 6.6], [1.701, 8.622, 9.37], [0.929, 5.877, 7.823], [10.278, 2.436, 5.797], [1.076, 9.505, 12.008], [7.044, 1.832, 7.152], [4.916, 6.034, 22.259], [2.962, 2.612, 25.564], [5.121, 8.113, 22.055], [1.713, 6.104, 27.15], [5.816, 4.358, 27.574], [7.747, 0.066, 19.687], [2.5, 9.348, 23.397], [0.566, 4.355, 27.576], [1.713, 2.606, 27.15], [4.303, 1.077, 23.901], [8.211, 2.605, 25.564], [6.774, 0.842, 23.665], [7.459, 5.251, 21.349], [9.625, 7.854, 26.046], [6.963, 2.606, 27.15], [4.409, 9.544, 17.551], [2.77, 2.469, 23.412], [0.569, 7.855, 27.57], [4.375, 7.858, 26.046], [5.49, 9.608, 25.76], [1.157, 2.697, 22.24], [9.33, 4.206, 18.148], [6.804, 4.516, 23.684], [0.568, 0.856, 27.573], [8.21, 6.109, 25.563], [9.328, 0.8, 23.899], [3.088, 7.631, 21.741], [3.958, 2.454, 19.607], [3.009, 4.36, 27.522], [8.267, 6.226, 23.43], [0.239, 6.103, 25.76], [10.014, 8.122, 20.055], [4.205, 7.983, 23.924], [1.533, 7.584, 23.669], [7.916, 9.501, 23.489], [3.801, 2.066, 21.723], [0.241, 2.606, 25.76], [2.96, 9.606, 25.562], [1.659, 0.712, 23.626], [9.626, 4.354, 26.047], [0.041, 5.744, 17.486], [9.36, 4.335, 23.833], [0.084, 0.821, 22.202], [8.904, 3.774, 16.135], [8.26, 0.86, 27.522], [1.712, 9.605, 27.147], [0.927, 7.414, 21.566], [9.799, 0.19, 17.689], [1.031, 9.44, 21.956], [9.626, 0.857, 26.046], [5.818, 0.856, 27.575], [6.962, 6.107, 27.149], [7.957, 2.618, 23.513], [3.01, 7.856, 27.52], [3.034, 6.152, 23.374], [3.01, 0.858, 27.515], [9.219, 7.953, 23.987], [8.257, 4.358, 27.518], [4.375, 4.358, 26.047], [1.639, 5.35, 22.219], [8.261, 7.857, 27.522], [8.21, 9.608, 25.564], [10.376, 4.249, 21.853], [5.489, 2.607, 25.761], [2.96, 6.107, 25.563], [5.818, 7.859, 27.573], [6.8, 7.718, 23.31], [0.237, 9.605, 25.76], [7.898, 5.62, 18.433], [4.378, 0.856, 26.044], [6.964, 9.607, 27.151], [5.489, 6.108, 25.759], [7.851, 8.332, 18.29], [6.788, 1.311, 18.646], [8.408, 8.882, 20.106], [8.874, 4.533, 13.438], [10.085, 4.329, 19.954], [9.133, 2.491, 21.95], [5.112, 4.031, 20.431], [7.856, 2.707, 18.7], [5.954, 6.522, 14.219], [1.848, 0.406, 16.982], [9.774, 6.273, 22.073], [5.194, 1.977, 18.055], [5.356, 0.873, 22.293], [0.085, 0.866, 20.118], [4.06, 4.727, 16.82], [9.717, 3.24, 14.568], [1.112, 8.394, 17.669], [5.446, 7.124, 18.894], [0.339, 2.728, 17.949], [5.369, 2.764, 13.818], [7.631, 1.051, 14.759], [3.338, 10.067, 16.297], [5.124, 7.818, 13.541], [1.645, 6.607, 19.751], [2.938, 6.239, 17.062], [5.561, 1.155, 20.315], [0.783, 3.88, 14.623], [3.737, 3.192, 15.853], [8.777, 0.329, 15.841], [6.254, 2.654, 22.265], [2.892, 8.696, 15.387], [10.146, 1.516, 15.43], [3.79, 4.245, 23.828], [4.02, 9.94, 22.053], [5.966, 4.564, 21.918], [6.786, 6.893, 17.841], [1.428, 6.754, 18.0], [9.096, 9.277, 15.212], [2.438, 1.322, 19.244], [7.219, 7.816, 20.802], [6.535, 7.096, 16.021], [6.343, 9.813, 21.965], [3.331, 3.984, 18.349], [4.247, 0.747, 15.16], [8.942, 9.774, 21.775], [4.586, 5.611, 15.186], [0.711, 1.08, 18.427], [7.232, 0.417, 17.186]]}, "notes_on_the_results": {"note": "This is one small cell. Its step scatters from cell to cell by 0.6 to 1.2 V, depending on the layer, so only the mean of many is a prediction. A state's shares are as the DFT code divides it among the atoms, and another division would give other shares. In 25 of the 108 cells in the mean, cutting 3 bonds or fewer would part the two films. The other 83 have a mean shift of −0.36 ± 0.10 V."}, "run_times": ["melt and quench of 2 cells with the learned potential PET-MAD, 64 runs (192 atoms): 2,823 to 6,207 s each on 4 vCPUs (AMD EPYC, Intel Xeon).", "r²SCAN relaxation, 128 runs (192 atoms): 179 to 1,510 s each on 16 vCPUs (AMD EPYC, Intel Xeon).", "HSE06 single point, 4 runs (192 atoms): 663 to 1,367 s each on 16 vCPUs (AMD EPYC, Intel Xeon)."]}